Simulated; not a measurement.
{"formula": "Sc4Ir7Si6", "space_group": "Im-3m", "property": "phonon-limited electrical resistivity", "method": {"name": "Harmonic phonons and their coupling to the electrons by linear response in r²SCAN, without spin–orbit coupling, and then the Boltzmann equation, whose result our own script scales to the converged plasma energy", "program": "dft", "known_error": "In our tests it gave 0.35 to 1.6 times the measured resistivities of 37 compounds, and typically 0.85 times."}, "notes": ["The mesh of phonons stands for a supercell 14 Å wide. The electrons' smearing of 0.4 eV, with which the phonons were calculated, can hide a weak charge-density wave. For the sums over the Fermi surface, the phonons and their coupling were interpolated onto a much denser mesh.", "The wire is a square one along an edge of the cubic cell, whose walls scatter every electron diffusely. Wires in other directions may differ: in our two tests on cubic metals, they gave up to 7% more in NiAl, and about twice as much in ReO₃.", "The mean free path isn't scaled to the converged plasma energy, and its convergence with the mesh for the Fermi surface wasn't checked. With an eighth of the points on the mesh for the Fermi surface, the resistivity comes out within 1%, and the wire's differs by under 1%. The full mesh's density of states is within 3% of the converged one. The phonons' own mesh wasn't refined.", "Spin–orbit coupling is left out, which may matter with Ir.", "In our tests on 20 superconductors, λ in r²SCAN was typically 1.5 times the value inferred from experiment."], "values": {"resistivity_300K_microohm_cm": 47, "resistivity_rise_300K_percent_per_K": 0.38, "resistivity_77K_microohm_cm": 6.1, "resistivity_of_8nm_wire_along_best_of_three_axes_300K_microohm_cm": 70, "current_weighted_mean_free_path_300K_nm": 5.4, "drude_lifetime_300K_fs": 15, "electronic_thermal_conductivity_by_wiedemann_franz_300K_W_per_m_K": 15, "plasma_energy_eV": 2.7, "root_mean_square_fermi_speed_1e6_m_per_s": 0.34, "states_of_both_spins_at_fermi_level_per_eV_per_atom": 0.36, "electron_phonon_coupling_lambda": 0.28, "transport_electron_phonon_coupling": 0.29, "phonon_energy_below_which_half_of_the_transport_coupling_lies_meV": 19, "phonon_energy_below_which_half_of_the_resistivity_at_77K_lies_meV": 16}, "structure": {"cell": {"a": 8.023}, "sites": [["Sc", "8c", 0.25, 0.25, 0.25], ["Ir", "2a", 0, 0, 0], ["Ir", "12d", 0.25, 0, 0.5], ["Si", "12e", 0.3181, 0, 0]], "relaxed_in": "r²SCAN", "starting_structure": "a calculated one from the Materials Project"}, "ground_state": {"method": "r²SCAN", "program": "dft", "energy_above_hull_meV_per_atom": 0, "magnetic_order": "none"}, "notes_on_the_results": {"notes": ["In μΩ cm, the resistivity is 1207 times the transport coupling, λ_tr, over the square of the plasma energy in eV, times 0.92 for how fully 300 K excites the phonons, and times 1.03 for the rest: the current favours the states that scatter least, and the bands change within kT of the Fermi level. The rise with temperature and the value at 77 K are by Ziman's formula, which at 77 K lay 10 to 80% above the full Boltzmann equation in our tests."]}, "run_times": {"this_property": ["r²SCAN single point, 2 runs (17 atoms): 8 s (32 k-points) and 16 s (7×7×7 k-mesh) on 4 vCPUs (AMD EPYC).", "r²SCAN relaxation (17 atoms, 6×6×6 k-mesh, 3 steps): 9 s on 16 vCPUs (AMD EPYC).", "r²SCAN DFPT electron–phonon coupling with its ground state, Boltzmann resistivity and Eliashberg equations (17 atoms, 4×4×4 k-mesh, 2×2×2 q-mesh, 12×12×12 fine k- and q-mesh): 9.8 min on 60 vCPUs (AMD EPYC).", "Together these used 9.8 vCPU-hours."]}}